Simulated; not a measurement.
{"formula": "Ag7InF12", "space_group": "R-3", "property": "orbital make-up of the electronic states", "method": {"name": "r²SCAN, with Löwdin's projections of the states", "program": "our DFT code", "known_error": "In our tests on 61 crystals, our DFT code and VASP agreed within 0.05 eV on a centre and 1 point on a share nine times in ten, but another choice of orbitals often changes a share by 10 to 60% of itself, and typically moves a centre by 0.1 eV, or by 0.3 for an early metal's d and 0.7 for a metal's p."}, "notes": ["Our DFT code projects the states on free atoms' orbitals, made orthogonal by Löwdin's method, and our own script averages over energy, so counts and shares are approximate.", "A shell's centre is the mean energy of the middle 80% of its filled states, over all its element's atoms, and its marks are the means around their 10% and 90% points. Its count includes its share of the bonds, so a formally empty shell has one too.", "What a shell has below the lowest energy that is counted, as in the 2s bands of N, O and F, is left out, so its count can be short.", "Energies are from the Fermi level, and states are counted down to −12 eV, or −17 for In 5s. A shell may have gaps between its marks, so its centre is a mean and needn't be a level. Weight in a distant band can pull a mark far out, and the centre too.", "Densities of states are of both spins, and are converged to about 5%, except beside narrow peaks and in dips. Those at the Fermi level are averaged over about 0.1 eV, so beside a steep edge they take in its tail.", "The rest of the states lies in shells that aren't named, such as most elements' outer s, or in no orbital, as between the atoms. Most metals' empty p shells aren't projected on, so their neighbours' counts and shares take in part of that weight.", "These states are calculated without spin–orbit coupling, which would split In 5p.", "The remaining notes are on the crystal's structure and ground state.", "Without a U, r²SCAN can turn an insulating oxide or halide with moments into a metal.", "r²SCAN can give a metal moments that are too large, or that the real one lacks, and can choose the wrong order."], "caution": "The crystal's structure or ground state is in some doubt; see the notes after the results.", "values": {"filled_shells": {"Ag 4d": {"electrons_per_atom": 9.7, "centre_eV": -1.87, "lower_mark_eV": -4.2, "upper_mark_eV": -0.8}, "In 5s": {"electrons_per_atom": 0.4, "centre_eV": -6.42, "lower_mark_eV": -6.5, "upper_mark_eV": -4.3}, "In 5p": {"electrons_per_atom": 0.5, "centre_eV": -4.75, "lower_mark_eV": -5.4, "upper_mark_eV": -2.4}, "F 2p": {"electrons_per_atom": 5.6, "centre_eV": -3.88, "lower_mark_eV": -5.3, "upper_mark_eV": -1.5}}, "states_at_the_fermi_level_per_eV_per_atom": 0.39, "mean_states_per_eV_per_atom_in_ranges_from_the_fermi_level": {"−1.5 to 0 eV": 1.07, "−0.3 to 0 eV": 0.32, "0 to 0.3 eV": 0.31, "0 to 1.5 eV": 0.068}, "shares_at_the_fermi_level_percent": {"Ag 4d": 64, "F 2p": 30, "the rest": 5}, "states_at_the_fermi_level_per_eV_per_atom_of_its_element": {"Ag 4d": 0.72, "In 5s": 0.003, "In 5p": 0.009, "F 2p": 0.2}}, "structure": {"cell": {"a": 12.635, "c": 6.552}, "sites": [["Ag", "3a", 0, 0, 0], ["Ag", "18f", 0.0066, 0.4355, 0.8151], ["In", "3b", 0, 0, 0.5], ["F", "18f", 0.0151, 0.8779, 0.6956], ["F", "18f", 0.0444, 0.6203, 0.791]], "relaxed_in": "r²SCAN", "starting_structure": "a calculated one from the Alexandria database"}, "ground_state": {"method": "r²SCAN", "program": "our DFT code", "energy_above_hull_meV_per_atom": 79, "magnetic_order": "ferromagnetic", "kind_of_order_is_decided_in_this_method": false}, "notes_on_the_results": {"notes": ["Within 1.5 eV of the Fermi level the density of states, per eV and atom and averaged over about 0.1 eV, is highest (2.78) at the lower end of that range. Unaveraged, it is under 0.002, as in a gap or a very light band, from about +0.38 to +1.43 eV.", "The remaining notes are on the crystal's structure and ground state.", "The magnetic order is undecided, since the lowest states are too close to rank with confidence.", "The ground state's Fermi level lies about 0.4 eV below a gap of about 1.0 eV, with 2 holes between them for every 20 atoms."]}, "run_times": {"this_property": ["Our DFT code, r²SCAN single point with density of states (20 atoms, 7×7×7 k-mesh, 12×12×12 k-mesh for the density of states, spin-polarised): 2.5 min on 16 vCPUs (AMD EPYC)."]}}